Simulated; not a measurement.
{"formula": "TiS3", "space_group": "P2_1/m", "property": "band gap", "method": {"name": "HSE06, without phonons or spin–orbit coupling, but for the values that name the coupling", "program": "dft", "known_error": "In our tests on 150 semiconductors to which it gave 1 to 4 eV, HSE06 missed the measured gap by 0.3 eV on average, and was up to about 1 eV too narrow in ionic ones."}, "notes": ["Coordinates of k are in the reciprocal axes of the conventional cell."], "caution": "The crystal's structure or ground state is in some doubt; see the notes after the results.", "structure": {"cell": {"a": 4.996, "b": 3.402, "c": 8.818, "beta": 97.44}, "sites": [["Ti", "2e", 0.2155, 0.25, 0.3476], ["S", "2e", 0.0293, 0.25, 0.822], ["S", "2e", 0.6227, 0.25, 0.8254], ["S", "2e", 0.7381, 0.25, 0.4498]], "relaxed_in": "r²SCAN+rVV10", "starting_structure": "a measured one from the Crystallography Open Database"}, "values": {"band_gap_eV": 1.08, "gap_type": "indirect, but nearly direct", "valence_top_at": "Γ", "conduction_bottom_at": "zone-boundary point k = (0, 0, 0.5)", "least_direct_gap_eV": 1.11, "least_direct_gap_at": "zone-boundary point k = (0, 0, 0.5)", "band_gap_with_spin_orbit_eV": 1.07}, "measured": ["The measured band gap is 1.2 ± 0.08 eV, at room temperature, by scanning tunnelling spectroscopy, on exfoliated ribbons, taken here to be of the form with space group P2_1/m (Molina-Mendoza et al., arXiv:1509.05577, 2015).", "Another published value of the band gap is about 1 eV, at an unstated temperature, on whiskers, taken here to be of the form with space group P2_1/m (quoted by Lipatov et al., 2015).", "The measured optical gap is 1.07 eV, at an unstated temperature, from the photocurrent's spectrum, on interconnected ribbons, taken here to be of the form with space group P2_1/m (Molina-Mendoza et al., arXiv:1509.05577, 2015).", "A measured gap includes the effects of vibrations and of spin–orbit coupling, which usually narrow it, and an optical one is lower again by the exciton's binding. Where the gap is indirect, a value that isn't said to be direct or indirect may be the lowest direct gap.", "A measured optical gap includes the effect of vibrations, which usually narrow it, by as much as 1 eV in the widest gaps. The exciton's binding lowers it too, and only some calculations include that. It can lie above a calculated one where the gap is indirect or forbidden, or where it is read from a Tauc plot, which depends on the kind of transition that is assumed.", "Measured: band gap 1.3 eV.", "Measured: band gap 1.07 eV (optical absorption).", "Measured: optical gap 1.0 eV (rounded literature value)."], "ground_state": {"method": "r²SCAN+rVV10", "program": "dft", "energy_above_hull_meV_per_atom": 0, "band_gap_eV": 0.48, "magnetic_order": "none"}, "notes_on_the_results": {"notes": ["The gap with spin–orbit coupling is HSE06's, less the 0.01 eV that the coupling takes from the gap in r²SCAN on this structure.", "The remaining notes are on the crystal's structure and ground state.", "Learned potentials relaxed some other structures of this formula and put them higher, and DFT didn't calculate them, so one may still be lower."]}, "run_times": {"this_property": ["HSE06 single point with band energies (8 atoms, 120 k-points, bands at 2 k-points): 42 s on 16 vCPUs (AMD EPYC).", "r²SCAN single point, 2 runs (8 atoms): 7 s (72 k-points) and 28 s (288 k-points) on 4 vCPUs (Intel Xeon).", "r²SCAN single point with band energies (8 atoms, 150 k-points, bands at 244 k-points): 8 s on 16 vCPUs (AMD EPYC).", "r²SCAN single point with band energies, 2 runs (8 atoms, 150 k-points): 9 s (bands at 11 k-points) and 10 s (bands at 22 k-points) on 4 vCPUs.", "r²SCAN+SOC single point with band energies (8 atoms, 120 k-points, with a search for the band edges): 96 s on 16 vCPUs (AMD EPYC).", "Together these used 43 vCPU-minutes.", "Of these, the runs added for a study of the band edges with spin–orbit coupling used 31 vCPU-minutes."]}}